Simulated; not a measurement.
{"step": "CH3C(CH2)OH* → CH3C(CH)OH* + H*", "face": "Ru(0001)", "about": "Part of a network of reactions for the thermal atomic layer deposition of Ru on itself. The slab was cut from the crystal at rev-vdW-DF2's lattice (a = 2.711, c = 4.276 Å), and is 6.4 Å thick, with its lowest 50% of atoms held. In rev-vdW-DF2's tests of this slab with Cl, CO and an adatom, a finer k-mesh than the energies' moved an energy of adsorption by up to 0.01 eV (0.5%), a wider cell (where the site was the same) by 0.01 eV (0.6%), and more held layers by 0.07 eV (3.3%), where the percentages are of those energies' mean size.", "method": "Plane-wave PAW DFT in our DFT code. rev-vdW-DF2 made the structures and vibrations, from starts that learned potentials proposed, and r²SCAN+rVV10, optB88-vdW and RPBE are single points on those structures. optB88-vdW is close kin to rev-vdW-DF2, so their agreement shows little, and RPBE has no dispersion, so it binds large fragments too weakly. A star marks what is adsorbed. Each fragment is alone in its cell on a clean face, where a film that grows is crowded and rough. Energies are electronic, with no zero-point energy unless they say so. The slab is Ru64, with its lowest 32 atoms held, in a cell of 1.02 nm² by 25 Å, with a dipole correction. Its k-mesh is 2×2 shifted for structures and 3×3 shifted for energies, which are extrapolated from a Gaussian smearing of 0.2 eV. Each energy had a search for lower electronic states. rev-vdW-DF2's also tested for a magnet, and the other methods have spin only where it found one. Wavenumbers are with the slab held still, so by the reduced mass the stretch of a bond to one of its atoms is too low, by up to about half where that atom is much the lighter. Reactants and products are each at their lowest found, and apart, from runs that aren't among those timed here. Free molecules and solids were relaxed in rev-vdW-DF2 too, in cells and meshes of their own, and each method has one cutoff for them and the slab. Atoms count as bonded within 1.22 times the sum of their covalent radii plus 0.1 Å, and hollows of different stacking aren't told apart.", "search": "The learned potential PET-MAD began 18 scans and 40 guesses with the bonds half made, and refined the lowest, which it also tried at 24 other places. Another learned potential climbed from 32 copies of the lowest tops. DFT tried 3 of the lowest paths, and a lower one may exist. Moves between sites and conformers are taken to be faster than the step. One calculator jumped between all these structures, which is the likely cause of any warning on its trajectory's energy.", "known_errors": ["Against 15 barriers of small molecules on Ru, Rh, Ir and NiAl, derived from measurements (three are those of functionals that match molecular beams, one of them RPBE), the mean absolute error was 0.41 eV (46% of the mean size) in rev-vdW-DF2, 0.50 (55%) in r²SCAN+rVV10, 0.35 (39%) in optB88-vdW and 0.16 (18%) in RPBE. On average rev-vdW-DF2 put the 7 from the gas 0.56 eV (77%) too low, the 5 splittings on the surface 0.29 eV (31%) too low and the 3 recombinations 0.28 eV (22%) too high. In rev-vdW-DF2, 29 differences between them of over 0.2 eV (0.87 on average) were 58% off, and 86% had the right sign. So rev-vdW-DF2 missed our pass mark (0.2 eV and 25%, with differences under 50% off and 85% right in sign). RPBE met it. Trends between faces are barely tested. No measured case had a halogen, a precursor or a large ligand, or was on Mo or a silicide.", "A random 162 steps were searched again on PET-MAD alone, about three times as hard and from another seed. In rev-vdW-DF2 its top was over 0.1 eV lower (about 14% of a typical barrier) in 24, and that much higher in 11. Only 10 of the lower ones were converged saddles that lead to the products, and those were at most 0.5 eV lower.", "As a test of the program alone, VASP made r²SCAN+rVV10 single points on the same structures for 1099 steps of smaller fragments without spin. Its barriers differed from our DFT code's by a mean 0.004 eV (0.6% of their mean size), and by at most 0.03."], "outcome": "The top is a saddle that was converged on DFT's forces, with a negative curvature along its mode. DFT relaxations from its two sides gave the structures before and after it. Those could stop at 0.05 eV/Å, so either may be a shelf and no true minimum.", "top_above_the_reactants_eV": {"rev-vdW-DF2": 0.23, "r²SCAN+rVV10": 0.22, "optB88-vdW": 0.29, "RPBE": 0.28, "range": "0.07 eV, 27% of their mean size (0.07 eV without RPBE)"}, "top_above_the_free_molecule_eV": {"rev-vdW-DF2": -1.33, "r²SCAN+rVV10": -1.65, "optB88-vdW": -1.16, "RPBE": 0.01, "range": "1.66 eV, 160% of their mean size (0.49 eV without RPBE)", "signs": "too near zero to tell"}, "reaction_energy_eV": {"rev-vdW-DF2": -0.41, "r²SCAN+rVV10": -0.45, "optB88-vdW": -0.35, "RPBE": -0.36, "range": "0.10 eV, 25% of their mean size (0.10 eV without RPBE)", "signs": "agree"}, "rates": {"about": "By transition-state theory, at kT/h over the highest in free energy of the top and the two sides, with no tunnelling, diffusion or count of equivalent paths. Where two fragments meet, a constant is per site, and is to be multiplied by both coverages. The adsorbate's atoms vibrate harmonically on a rigid slab, with imaginary modes and those under 50 cm⁻¹ raised to that, which understates the entropy of what is loosely bound.", "°C": [200, 300, 400], "forward": {"rev-vdW-DF2_zero_point_change_to_the_top_eV": -0.13, "rev-vdW-DF2_prefactor_over_the_top_at_300_°C_per_s": "7.1e+12", "log10_rate_constant_per_s": {"rev-vdW-DF2": [11.7, 12.0, 12.2], "r²SCAN+rVV10": [11.8, 12.0, 12.2], "optB88-vdW": [11.1, 11.5, 11.7], "RPBE": [11.2, 11.6, 11.8], "range": [0.7, 0.5, 0.5], "range_without_RPBE": [0.7, 0.5, 0.5]}}, "backward": {"rev-vdW-DF2_zero_point_change_to_the_top_eV": 0.0, "rev-vdW-DF2_prefactor_over_the_top_at_300_°C_per_s": "1.0e+13", "log10_rate_constant_per_s": {"rev-vdW-DF2": [6.1, 7.4, 8.3], "r²SCAN+rVV10": [5.7, 7.1, 8.0], "optB88-vdW": [6.2, 7.5, 8.3], "RPBE": [6.2, 7.4, 8.3], "range": [0.5, 0.4, 0.3], "range_without_RPBE": [0.5, 0.4, 0.3]}}, "from_the_gas": {"about": "Of an ideal gas that is trapped at every collision, and then either leaves or takes this step, on 15 sites a nm².", "collisions_per_site_and_s_at_10_Pa": [11000.0, 9600.0, 8900.0], "log10_chance_per_collision": {"rev-vdW-DF2": [0.0, 0.0, 0.0], "r²SCAN+rVV10": [0.0, 0.0, 0.0], "optB88-vdW": [0.0, 0.0, 0.0], "RPBE": [-4.1, -4.2, -4.3], "range": [4.1, 4.2, 4.3], "range_without_RPBE": [0.0, 0.0, 0.0]}}}, "in_rev-vdW-DF2": {"apart": {"CH3C(CH2)OH*": "C to 2 Ru; H to 1 Ru; C to 1 Ru; O to 1 Ru", "CH3C(CH)OH*": "C to 3 Ru; C to 1 Ru; O to 1 Ru", "H*": "H to 3 Ru"}, "along_the_path": {"before": {"eV_against_the_top_on_the_structures_mesh": -0.25, "parting_C1–H2_Å": 1.15, "bonded": "C to 2 Ru; H to 1 Ru; C to 1 Ru; O to 1 Ru"}, "top": {"eV_against_the_top_on_the_structures_mesh": 0.0, "parting_C1–H2_Å": 1.55, "bonded": "C to 3 Ru; H to 1 Ru; C to 1 Ru; O to 1 Ru"}, "after": {"eV_against_the_top_on_the_structures_mesh": -0.61, "parting_C1–H2_Å": 3.0, "bonded": "C to 3 Ru; H to 3 Ru; C to 1 Ru; O to 1 Ru"}}, "at_the_top": {"bonds_to_the_slab_Å": {"C1–Ru(s)": [2.08, 2.16, 2.39], "H2–Ru(s)": [1.68], "C4–Ru(s)": [2.15], "O9–Ru(s)": [2.29]}, "own_bonds_Å": {"C1–C4": 1.45, "C4–C5": 1.5, "C4–O9": 1.45}, "bader_charge_e": -0.39, "bader_charges_e": {"C1": -0.33, "C4": 0.31, "C5": 0.03, "O9": -1.03}, "work_function_eV": {"clean": 5.3, "with_it": 4.44}, "d_band_centre_of_the_bonded_atoms_when_clean_eV": -1.46, "largest_move_of_a_slab_atom_Å": 0.1, "wavenumbers_cm-1": "826i 97 132 168 229 264 275 363 446 469 531 540 605 735 848 950 1001 1026 1109 1141 1338 1354 1421 1430 1787 2708 2913 2981 3025 3515", "structure_Å": "C1 0.00 0.00 1.56; H2 -0.27 1.52 1.74; H3 -0.87 -0.47 2.09; C4 1.30 -0.32 2.12; C5 1.48 -1.27 3.27; H6 0.77 -2.10 3.19; H7 2.49 -1.70 3.28; H8 1.31 -0.74 4.23; O9 2.17 0.83 2.21; H10 3.05 0.52 2.50; Ru(s) -1.54 -1.00 0.03; Ru(s) 1.20 -1.01 0.08; Ru(s) -0.20 1.43 0.07; Ru(s) 2.55 1.37 0.02"}}, "notes": ["No barrier was sought between the gas and its adsorbed state."], "run_times": ["a search for a fragment's poses with the learned potential PET-MAD (74 atoms): 166 s on 16 vCPUs (AMD EPYC).", "a search for a step's saddles with the learned potential PET-MAD (74 atoms): 269 s on 16 vCPUs (AMD EPYC).", "rev-vdW-DF2 search for a saddle and its ends in our DFT code, with the learned potential PET-MAD choosing the steps (74 atoms): 625 s on 16 vCPUs (AMD EPYC).", "rev-vdW-DF2 relaxation of a slab in our DFT code (64 atoms): 29 s on 16 vCPUs (AMD EPYC).", "rev-vdW-DF2 single point on a slab in our DFT code, with a search for lower electronic states, 3 runs (64 to 74 atoms): 18 to 319 s each on 16 vCPUs (AMD EPYC).", "r²SCAN+rVV10 single point on a slab in our DFT code, with a search for lower electronic states, 2 runs (64 to 74 atoms): 115 to 170 s each on 16 vCPUs (AMD EPYC).", "optB88-vdW single point on a slab in our DFT code, with a search for lower electronic states, 2 runs (64 to 74 atoms): 35 to 60 s each on 16 vCPUs (AMD EPYC).", "RPBE single point on a slab in our DFT code, with a search for lower electronic states, 2 runs (64 to 74 atoms): 31 to 39 s each on 16 vCPUs (AMD EPYC).", "searches for saddles and their ends with a learned potential, and not DFT (74 atoms): 13 s on one shared H100.", "rev-vdW-DF2 force constants of an adsorbate by finite differences in our DFT code, 2 runs (74 atoms): 380 to 435 s each on 16 vCPUs (AMD EPYC)."]}